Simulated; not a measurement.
{"formula": "Zr2MnFe", "space_group": "P4/mmm", "property": "orbital make-up of the electronic states", "method": {"name": "r²SCAN, with Löwdin's projections of the states", "program": "our DFT code", "known_error": "In our tests on 61 crystals, our DFT code and VASP agreed within 0.05 eV on a centre and 1 point on a share nine times in ten, but another choice of orbitals often changes a share by 10 to 60% of itself, and typically moves a centre by 0.1 eV, or by 0.3 for an early metal's d and 0.7 for a metal's p."}, "notes": ["Our DFT code projects the states on free atoms' orbitals, made orthogonal by Löwdin's method, and our own script averages over energy, so counts and shares are approximate.", "A shell's centre is the mean energy of the middle 80% of its filled states, over all its element's atoms, and its marks are the means around their 10% and 90% points. Its count includes its share of the bonds, so a formally empty shell has one too.", "Energies are from the Fermi level, and states are counted down to −12 eV, or −17 for Zr 4d. A shell may have gaps between its marks, so its centre is a mean and needn't be a level. Weight in a distant band can pull a mark far out, and the centre too.", "Densities of states are of both spins, and are converged to about 5%, except beside narrow peaks and in dips. Those at the Fermi level are averaged over about 0.1 eV, so beside a steep edge they take in its tail.", "The rest of the states lies in shells that aren't named, such as most elements' outer s, or in no orbital, as between the atoms. Most metals' empty p shells aren't projected on, so their neighbours' counts and shares take in part of that weight.", "The remaining notes are on the crystal's structure and ground state.", "r²SCAN puts the magnetic metals Cr, Fe and Co too low in energy beside many of their compounds, so one that has been made can seem unstable, most of all where that element is among its competing phases.", "r²SCAN can give a metal moments that are too large, or that the real one lacks, and can choose the wrong order."], "values": {"filled_shells": {"Zr 4d": {"electrons_per_atom": 3.2, "centre_eV": -1.98, "lower_mark_eV": -3.7, "upper_mark_eV": -0.4}, "Mn 3d": {"electrons_per_atom": 5.6, "centre_eV": -2.72, "lower_mark_eV": -3.6, "upper_mark_eV": -0.8}, "Fe 3d": {"electrons_per_atom": 6.9, "centre_eV": -1.78, "lower_mark_eV": -3.1, "upper_mark_eV": -0.5}}, "states_at_the_fermi_level_per_eV_per_atom": 0.95, "mean_states_per_eV_per_atom_in_ranges_from_the_fermi_level": {"−1.5 to 0 eV": 1.09, "−0.3 to 0 eV": 1.1, "0 to 0.3 eV": 1.02, "0 to 1.5 eV": 0.88}, "shares_at_the_fermi_level_percent": {"Zr 4d": 40, "Mn 3d": 22, "Fe 3d": 18, "the rest": 20}, "states_at_the_fermi_level_per_eV_per_atom_of_its_element": {"Zr 4d": 0.77, "Mn 3d": 0.84, "Fe 3d": 0.68}}, "structure": {"cell": {"a": 3.248, "c": 6.726}, "sites": [["Zr", "2g", 0, 0, 0.2668], ["Mn", "1c", 0.5, 0.5, 0], ["Fe", "1d", 0.5, 0.5, 0.5]], "relaxed_in": "r²SCAN", "starting_structure": "a calculated one from the Alexandria database"}, "ground_state": {"method": "r²SCAN", "program": "our DFT code", "energy_above_hull_meV_per_atom": 114, "magnetic_order": "ferrimagnetic"}, "notes_on_the_results": {"notes": ["Within 1.5 eV of the Fermi level the density of states, per eV and atom and averaged over about 0.1 eV, is highest (1.37) at −0.35 eV. Within 1.5 eV of the Fermi level it is lowest (0.62) at the upper end of that range."]}, "run_times": {"this_property": ["Our DFT code, r²SCAN single point with density of states (4 atoms, 726 k-points, 4,000-point k-mesh for the density of states, spin-polarised): 60 s on 4 vCPUs (AMD EPYC).", "Our DFT code, r²SCAN single point with density of states (4 atoms, 2,312 k-points, 4,000-point k-mesh for the density of states, spin-polarised): 30 s on 16 vCPUs (AMD EPYC).", "Together these used 12 vCPU-minutes."]}}